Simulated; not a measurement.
{"formula": "Rb2TlCrBr6", "space_group": "P2_1/c", "property": "refractive index and optical absorption", "method": {"name": "r²SCAN+U+rVV10 by independent particles, moved to HSE06's gap, without excitons, local fields, phonons or spin–orbit coupling", "program": "dft", "known_error": "We have no test on magnets, and in our tests on 54 other crystals with direct gaps over 1.2 eV, it missed the refractive index measured below the gap by 3% on average."}, "notes": ["In a magnet one shift for all transitions is crude, and those within an ion's own shell, which colour many such crystals, are missing. If p, d or f levels of Tl form a band edge, spin–orbit coupling mixes them, which can brighten a weak or forbidden transition, though not one that parity forbids.", "Spin–orbit coupling, which is left out, narrows the band gap by an estimated 0.08 eV, and may move the onsets by as much.", "The onsets share the error of HSE06's gap. In our tests on 44 magnetic insulators of 3d metals, HSE06 missed the measured gap, mostly an edge of absorption, by 0.7 eV on average, and was usually too wide.", "The remaining notes are on the crystal's structure and ground state.", "In our tests on five chlorides and bromides, the gap in r²SCAN with a U was up to 1.5 eV too narrow.", "r²SCAN+U+rVV10 can choose the wrong magnetic order, or give one to a crystal that really has none."], "values": {"refractive_index_at_long_wavelengths": 2.01, "electronic_permittivity": 4.03, "refractive_index_at_589_nm": 2.21, "refractive_index_at_589_nm_by_polarisation": {"at 5° from a": 2.17, "along b": 2.22, "nearly perpendicular to the ab plane": 2.24}, "birefringence_at_long_wavelengths": 0.036, "birefringence_at_589_nm": 0.07, "abbe_number": null, "onset_of_direct_absorption_at_1_per_μm_eV": 2.59, "onset_above_band_gap_eV": 0.02, "onset_of_direct_absorption_at_10_per_μm_eV": 2.62, "direct_absorption_at_589_nm_per_μm": 0, "efficiency_of_an_ideal_solar_cell_0.5_μm_thick_by_direct_absorption_percent": 9.9}, "structure": {"cell": {"a": 7.507, "b": 8.051, "c": 13.411, "beta": 124.46}, "sites": [["Rb", "4e", 0.2829, 0.0763, 0.754], ["Tl", "2a", 0, 0, 0], ["Cr", "2d", 0.5, 0, 0.5], ["Br", "4e", 0.1987, 0.0111, 0.2779], ["Br", "4e", 0.2563, 0.6643, 0.0381], ["Br", "4e", 0.3737, 0.2294, 0.0374]], "relaxed_in": "r²SCAN+U+rVV10 (U = 1 eV on Cr)", "starting_structure": "a calculated one from the Alexandria database"}, "ground_state": {"method": "r²SCAN+U+rVV10", "program": "dft", "energy_above_hull_meV_per_atom": 29, "magnetic_order": "antiferromagnetic"}, "notes_on_the_results": {"notes": ["Every transition is moved up by 0.68 eV, which makes the least direct gap 2.59 eV, as in HSE06. That is also its band gap, to within 0.02 eV.", "The transition across r²SCAN+U+rVV10's least direct gap is weak: its Kane energy 2|p|²/m is 0.79 eV, as a mean over polarisations. Several states lie at each end, and the Kane energy is summed over those at one end. The first transition at that point whose mean Kane energy is 1 eV or more lies 0.15 eV higher. But absorption is strong just above that gap, so the transition across the least direct gap doesn't describe the edge.", "The polarisations' onsets lie close together: their spread, from where one reaches 1 per μm to where all do, is 0.01 eV.", "Up to 10 eV, the mean ε₂, smoothed by 0.1 eV, has 6 peaks, of which the lowest in energy and the most prominent are 4.3 at 2.8 eV, 2.8 at 3.5 eV, 4.3 at 5.3 eV and 3.5 at 6.7 eV.", "The mean index rises by 0.5408 from 656 to 486 nm, for an Abbe number of 2.2, which doesn't count, since the crystal absorbs at or near those wavelengths.", "Sunlight (AM1.5G) offers 5.4 mA/cm² above the band gap of 2.57 eV, of which a film 500 nm thick on a mirror, with no reflection at its front, absorbs 4.8. With only the radiative loss of a perfect absorber with that gap, a film's efficiency would be 9.9%."]}, "run_times": {"this_property": ["HSE06 single point with band energies (40 atoms, 6 k-points, bands at 8 k-points, spin-polarised): 3.1 min on 32 vCPUs (Intel Xeon).", "r²SCAN+U+rVV10 single point with independent-particle optics (40 atoms, 32 k-points, 16-point k-mesh for the optics, 422 bands, k·p interpolation between the k-points, spin-polarised): 6.1 min on 16 vCPUs (Intel Xeon).", "r²SCAN+U+rVV10 single point with independent-particle optics (40 atoms, 32 k-points, 1 k-point for the optics, 98 empty bands, spin-polarised): 3.3 min on 16 vCPUs (Intel Xeon).", "Together these used 4.2 vCPU-hours."]}}